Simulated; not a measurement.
{"formula": "LuC2", "space_group": "I4/mmm", "property": "an error bar on a formation energy", "method": {"name": "BEEF-vdW's ensemble, starting from the crystal as relaxed in r²SCAN", "program": "VASP 6.6.1", "settings": {"compare": "elements"}, "run_in": "BEEF-vdW", "as_run": ["Energies in BEEF-vdW, by VASP. Each spread is one standard deviation over its ensemble of functionals, with the structures and densities held.", "The crystal was relaxed again in BEEF-vdW, and its volume grew by 2.9%."], "by_quantity": ["formation energy: BEEF-vdW, with its ensemble's spread"], "in_general": "The crystal, its elements and competing phases are relaxed in BEEF-vdW, which has an ensemble of variants (Wellendorff et al., 2012). All variants are GGAs with the same dispersion, so their spread misses shared errors. Of our 124 nonmagnetic compounds, 65% had a measured enthalpy within one spread. BEEF-vdW's formation enthalpies averaged 0.18 eV per atom too shallow for insulators, 0.12 for carbides, nitrides and borides, and about right for intermetallics. VASP gives the energies, their parts, forces and stresses, and ASE makes the ensemble's members from the parts. Our own scripts step the structures to their minima, take differences between phases, and work out the members' spread and shares."}, "notes": ["Energies in BEEF-vdW, by VASP. Each spread is one standard deviation over its ensemble of functionals, with the structures and densities held.", "It wasn't set against any competing phase."], "structure": {"cell": {"a": 3.557, "c": 6.021}, "sites": [["Lu", "2a", 0, 0, 0], ["C", "4e", 0, 0, 0.3922]], "relaxed_in": "r²SCAN", "starting_structure": "a calculated one from the Materials Project"}, "values": {"formation_energy_in_BEEF-vdW_in_eV_per_atom": -0.18, "spread_of_the_formation_energy_over_BEEF-vdW's_ensemble_in_eV_per_atom": 0.132}, "notes_on_the_results": {"notes": ["The crystal was relaxed again in BEEF-vdW, and its volume grew by 2.9%.", "Formation energy: −0.180 eV per atom, with a spread of 0.132, from hcp Lu (space group P6_3/mmc) and graphite (space group P6_3/mmc)."], "on_the_method": {"uncertainty_of_the_calculation": {"formation energy": "0.13 eV per atom"}}}, "run_times": {"this_calculation": ["VASP, BEEF-vdW single point (3 atoms, 5×5×5 k-mesh, light settings): 12 s on 16 vCPUs (Intel Xeon).", "The learned potential PET-OMat, finite-difference Hessian to precondition DFT's relaxation, 2 runs (3 atoms): 11 to 13 s each on 4 vCPUs (AMD EPYC).", "VASP, BEEF-vdW relaxation, 2 runs (3 atoms, 3 steps): 61 s (576 k-points) and 2.4 min (15×15×15 k-mesh) on 16 vCPUs (AMD EPYC).", "VASP, BEEF-vdW single point with its error ensemble, 3 runs: from 32 s (4 atoms, 3,872 k-points) to 73 s (2 atoms, 2,250 k-points) on 16 vCPUs (AMD EPYC), summing to 2.7 min.", "Together these used 1.7 vCPU-hours."]}}